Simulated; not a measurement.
{"formula": "AlZr3N2", "space_group": "P6_3/mmc", "property": "vacancy", "of": {"defect": "N vacancy", "charge": 0}, "method": {"name": "r²SCAN supercell, relaxed in a fixed cell", "program": "dft", "known_error": "In 25 pure metals the vacancy's energy was 0.3 eV from the measured one on average and up to 1.1 eV off; no alloy or metallic compound was checked, and of magnetic compounds only two oxides, whose O vacancies were 0.3 and 0.9 eV too high."}, "notes": ["It is in a supercell of 108 atoms that repeats every 9.7 Å.", "In the compound the chemical potential of N is at most its element's, and wherever it is lower, the vacancy costs less by as much."], "structure": {"cell": {"a": 3.227, "c": 19.819}, "sites": [["Al", "2b", 0, 0, 0.25], ["Zr", "2a", 0, 0, 0], ["Zr", "4f", "1/3", "2/3", 0.1336], ["N", "4f", "1/3", "2/3", 0.566]], "relaxed_in": "r²SCAN", "starting_structure": "a calculated one from the Open Quantum Materials Database"}, "values": {"formation_energy_with_its_atom_put_in_its_element_eV": 3.95, "the_same_with_no_atom_moved_eV": 4.21, "element_as": "N₂ molecules", "change_of_net_moment_muB": 0.0}, "ground_state": {"method": "r²SCAN", "program": "dft", "energy_above_hull_meV_per_atom": 46, "magnetic_order": "none"}, "notes_on_the_results": {"notes": ["Relaxing moves the nearest atoms: 6 Zr by 0.06 Å outwards on average.", "A learned potential (PET-OMat) gave DFT its first guess, and found no other low minimum by pushing the atoms around this vacancy."]}, "run_times": {"this_property": ["The learned potential PET-OMat, relaxations of a supercell with a vacancy (107 atoms, 1 defect position): 43 s on 16 vCPUs (AMD EPYC).", "r²SCAN relaxation in a fixed cell (107 atoms, 18 k-points, 5 steps): 5 s on one H100 GPU.", "r²SCAN relaxation in a fixed cell (108 atoms, 18 k-points, 4 steps): 2.0 min on 16 vCPUs (Intel Xeon Platinum 8259CL).", "r²SCAN single point, 2 runs (107 atoms, 18 k-points, spin-polarised): 6 s each on one H100 GPU.", "r²SCAN single point, 3 runs: from 5 s (12 atoms, 162 k-points) to 1.9 min (107 atoms, 18 k-points) on 4 vCPUs, summing to 2.6 min.", "r²SCAN single point (107 atoms, 108 k-points): 1.8 min on 16 vCPUs (AMD EPYC).", "Together these used 82 vCPU-minutes and 17 s of an H100.", "Its runs, timed or not, include those on the perfect crystal, but not any shared ones behind its element's energy."]}}